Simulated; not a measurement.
{"formula": "RbGaSbH", "space_group": "P3m1", "property": "relaxed structure and formation energy", "method": {"name": "r²SCAN+rVV10", "program": "dft"}, "notes": ["A learned potential took the relaxation's first steps, and DFT finished it. No distortion of lower symmetry was looked for, except any that an order of spins or orbitals brings, so the crystal may be unstable against one.", "The values with spin–orbit coupling rest on a further run, with no atom moved. All the others leave it out.", "The hull is built from a list of measured and predicted phases of these elements, in the same method. Most of those were relaxed by a learned potential and then loosely by DFT, which in a few left the potential's cell as it was.", "The formation energy leaves out zero-point energy, which matters with so much hydrogen.", "The formation energy is relative to bcc Rb, α-Ga, rhombohedral Sb and H₂ molecules.", "Our list of phases has no other structure of this formula, so none was compared.", "Without spin–orbit coupling, a narrow gap in r²SCAN+rVV10 of a compound of Sb, Te, Hg or Tl can be too wide as well as too narrow.", "With spin–orbit coupling a gap in r²SCAN+rVV10 is usually too narrow, so it needn't be nearer the real one than the gap without."], "values": {"formation_energy_eV_per_atom": -0.426, "energy_above_hull_meV_per_atom": 0, "cohesive_energy_eV_per_atom": 2.67, "band_gap_eV": 1.1, "gap_is_direct": true, "least_direct_gap_eV": 1.1, "density_g_per_cm3": 4.49, "volume_Å3_per_atom": 25.71, "magnetic_order": "none", "formation_energy_with_spin_orbit_eV_per_atom": -0.426, "band_gap_with_spin_orbit_eV": 0.91, "least_direct_gap_with_spin_orbit_eV": 0.91, "dimensions_of_bonding": 3, "is_polar": true, "nearest_neighbours_Å": {"Ga–H": 1.62, "Ga–Sb": 2.68, "Rb–H": 2.7}, "neighbours": {"Rb": "3 H at 2.70 Å, 3 Ga at 3.60 Å and 3 Sb at 3.72 Å [3 more Sb at 4.28 Å]", "Ga": "1 H at 1.62 Å, 3 Sb at 2.68 Å and 3 Rb at 3.60 Å", "Sb": "3 Ga at 2.68 Å and 3 Rb at 3.72 Å [3 more Rb at 4.28 Å]", "H": "1 Ga at 1.62 Å and 3 Rb at 2.70 Å [HGaRb₃ tetrahedron]"}, "lowest_mixture_of_other_formulas": [{"formula": "Rb2GaSb2", "space_group": "Pnma", "share_of_atoms": 0.458, "formation_energy_eV_per_atom": -0.536, "structure_is_from": "the Materials Project"}, {"formula": "RbGaH4", "space_group": "Pnma", "share_of_atoms": 0.375, "formation_energy_eV_per_atom": -0.267, "structure_is_from": "the Materials Project"}, {"formula": "GaSb", "space_group": "F-43m", "share_of_atoms": 0.133, "formation_energy_eV_per_atom": -0.206, "structure_is_from": "the Materials Project"}, {"formula": "RbGa7", "space_group": "R-3m", "share_of_atoms": 0.033, "formation_energy_eV_per_atom": -0.149, "structure_is_from": "the Materials Project"}], "energy_above_that_mixture_meV_per_atom": -48}, "structure": {"cell": {"a": 4.378, "c": 6.194}, "sites": [["Rb", "1a", 0, 0, 0], ["Ga", "1b", "1/3", "2/3", 0.4144], ["Sb", "1c", "2/3", "1/3", 0.5585], ["H", "1b", "1/3", "2/3", 0.1522]], "relaxed_in": "r²SCAN+rVV10", "before_relaxation": {"source": "a calculated one from the Alexandria database", "space_group": "P3m1", "cell": {"a": 4.431, "c": 6.394}, "sites": [["Rb", "1a", 0, 0, 0], ["Ga", "1b", "1/3", "2/3", 0.4167], ["Sb", "1c", "2/3", "1/3", 0.5603], ["H", "1b", "1/3", "2/3", 0.1585]]}}, "notes_on_the_results": {"notes": ["The relaxed crystal is itself among the listed phases, one from Alexandria.", "No moments survive from a start with parallel spins.", "The band gap is direct, at A."], "on_the_method": {"known_error": "On compounds with a large volume per atom in our tests, it missed measured formation enthalpies by 0.06 eV per atom and volumes by 1.7% on average. Its competing phases and elements may have used any of our builds. Put on one zero, their energies agreed within 0.13 meV per atom in nine of ten, but about one magnetic run in fifty ended in another state."}}, "run_times": {"relaxation_and_ground_state": ["The learned potential PET-MAD, first guess at the structure, which DFT may not use (4 atoms): 10 s on 4 vCPUs (Intel Xeon).", "r²SCAN+rVV10 single point, 3 runs (4 atoms): from 8 s (100 k-points, spin-polarised) to 8 s (72 k-points) on 4 vCPUs (Intel Xeon), summing to 24 s.", "r²SCAN+rVV10 relaxation (4 atoms, 240 k-points, 5 steps): 11 s on 4 vCPUs (Intel Xeon).", "r²SCAN+rVV10 single point with band energies, 3 runs (4 atoms, 108 k-points): from 6 s (bands at 15 k-points) to 11 s (bands at 103 k-points) on 4 vCPUs (Intel Xeon), summing to 23 s.", "r²SCAN+rVV10+SOC single point with band energies (4 atoms, 72 k-points, bands at 7 k-points): 12 s on 4 vCPUs (Intel Xeon).", "r²SCAN+rVV10+SOC single point with band energies (4 atoms, 72 k-points, with a search for the band edges over many further k-points): 3 s on 16 vCPUs (AMD EPYC).", "Together these used 6.1 vCPU-minutes."]}}